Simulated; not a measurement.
{"formula": "W7MoSe16", "space_group": "P-6m2", "property": "point defect", "of": {"defect": "interstitial W"}, "method": {"name": "HSE06 supercell at one k-point, with the atoms held where r²SCAN+rVV10 left them after a search in PBEsol, and corrected for its size", "program": "VASP 6.6.1, with our DFT code for the band gap and the permittivities, and pydefect 0.10.1 for the correction", "known_error": "This sort of defect wasn't checked systematically, but donors' levels deeper than 0.1 eV were 0.3 eV from measured ones on average, and anion vacancies' 0.5 eV."}, "notes": ["Charges from +5 to −2 were calculated, in a supercell of 72 atoms whose images lie 11.4 Å apart. There, at one mean-value k-point, away from Γ, VASP relaxed 27 defect structures with PBEsol, and then, with r²SCAN+rVV10, the best at each charge that the defect held. A relaxation stops, often at its first step in the second functional, once it is predicted to gain under 4 meV more in the first or 8 meV in the second, and that gain is counted. One that runs out of steps may have up to 50 meV left. The size correction (after Kumagai and Oba) uses a static permittivity of 6.4 to 14.8 by axis.", "Each charge's spin was chosen in PBEsol, at a k-point that splits degenerate levels, so a higher one may be the true one. Only its likeliest places were calculated, so a lower one may have been missed. Only the nearest neighbours are listed, so longer bonds may be left out."], "caution": "Some of these results are doubtful; see the notes after them.", "structure": {"cell": {"a": 6.602, "c": 13.143}, "sites": [["W", "1a", 0, 0, 0], ["W", "3j", 0.5, 0.5, 0], ["W", "3k", 0.8327, 0.1673, 0.5], ["Mo", "1d", "1/3", "2/3", 0.5], ["Se", "2g", 0, 0, 0.3737], ["Se", "2h", "1/3", "2/3", 0.1267], ["Se", "6n", 0.5001, 0.4999, 0.3734], ["Se", "6n", 0.8333, 0.1667, 0.1267]], "relaxed_in": "r²SCAN+rVV10", "starting_structure": "an ordered model of a disordered alloy, made by putting other elements into a structure from the Materials Project or the Crystallography Open Database and relaxing it with the learned potential PET-OMat"}, "values": {"host_band_gap_eV": 1.48, "stable_charges": null, "transition_levels": [{"charges": "+3/+2", "above_valence_band_eV": 0.63, "below_conduction_band_eV": 0.85}, {"charges": "+2/-1", "above_valence_band_eV": null, "below_conduction_band_eV": null}, {"charges": "-1/-2", "above_valence_band_eV": 1.27, "below_conduction_band_eV": 0.21}]}, "ground_state": {"method": "r²SCAN+rVV10", "program": "our DFT code", "energy_above_hull_meV_per_atom": 0, "magnetic_order": "none"}, "notes_on_the_results": {"notes": ["VASP then ran HSE06 on six of the defect's structures and on the perfect cell, with the atoms held. Those are the states that were stable in r²SCAN or might become so, and the hybrid hasn't tested any other charge. The valence-band top is the perfect cell's highest level, moved by r²SCAN's step from its k-point to the true top, and the gap of 1.5 eV is HSE06's by our DFT code. These values leave out spin–orbit coupling, which narrows the ground state's gap by 0.07 eV.", "The study in r²SCAN has these doubts. The closed shell at a charge of 0 came out unstable beside a stable open one, from whose structure it wasn't started. So a lower form or spin of it may have been missed, and its energy and levels aren't settled. That charge may be the lowest in mid-gap, so the energy there isn't settled. The hybrid ran only on its structures, so a level beside a charge of 0 isn't settled here either.", "As the Fermi level rises through the gap, the defect's charge seems to go from +3 to +2, then −1, then −2. (+3/+2) lies 0.63 eV above the valence-band top and 0.85 eV below the conduction-band bottom. (+2/−1) isn't settled, and came out 0.98 eV above the valence-band top and 0.50 eV below the conduction-band bottom. It takes more than one electron at once (negative U), and there the charge +1 lies 0.06 eV higher and 0 lies 0.36 eV higher. (−1/−2) lies 1.27 eV above the valence-band top and 0.21 eV below the conduction-band bottom.", "Counting from the valence-band top, the study from r²SCAN+rVV10's energies, in the same gap, has (+3/+2) at 0.58 eV; (+2/−1) at 0.87 eV; (−1/−2) at 1.22 eV. Not all of that study's levels are settled.", "At a charge of +3, with three unpaired electrons and 80% of the atoms' spin on one W, it has 6 Se at 2.55 Å. At a charge of +2, with two unpaired electrons and 75% of the atoms' spin on one W, it has 6 Se at 2.55 Å. At a charge of −1, with one unpaired electron and 61% of the atoms' spin on four W, it has 1 W at 2.27 Å and 3 Se at 2.38 to 2.64 Å, and 2 Se atoms have moved 0.8 Å away from it. At a charge of −2, it has 1 W at 2.23 Å and 3 Se at 2.39 to 2.67 Å, and 2 Se atoms have moved 0.7 Å away from it.", "Where W has a partly filled d or f shell, its levels are less sure, since its structures and spins are r²SCAN's, and a hybrid too can misplace such a shell. That near the conduction-band bottom, and at so high a charge, (−1/−2) may not lie in the gap at all, given the error of the correction for the cell's size.", "The remaining notes are on the crystal's structure and ground state.", "At its size, the gap in r²SCAN+rVV10 is typically 20 to 40% too narrow, by our tests, and can be under half the real one."]}, "run_times": {"this_property": ["Our DFT code, r²SCAN single point, 2 runs (24 atoms): 18 s (32 k-points) and 41 s (108 k-points) on 4 vCPUs (AMD EPYC 9R45).", "Our DFT code, r²SCAN single point with band energies (24 atoms, 32 k-points, bands at 40 k-points): 27 s on 16 vCPUs (AMD EPYC).", "Our DFT code, r²SCAN single point with band energies, 3 runs (24 atoms): from 33 s (32 k-points, bands at 8 k-points) to 36 s (75 k-points, bands at 4 k-points) on 4 vCPUs (AMD EPYC), summing to 1.7 min.", "Our DFT code, HSE06 single point with band energies (24 atoms, 32 k-points, bands at 2 k-points): 2.4 min on 32 vCPUs (AMD EPYC).", "Our DFT code, r²SCAN DFPT Γ-point phonons, permittivity and Born charges with their ground state (24 atoms, 75 k-points, further k-points of its own for the field's response): 4.9 min on 16 vCPUs (AMD EPYC).", "pydefect, finite-size charge corrections, 35 runs: 2 to 3 s each on 4 vCPUs, summing to 77 s.", "Its runs, timed or not, include those on the perfect crystal, and the semilocal search for the defect's structures."]}}